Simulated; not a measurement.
{"formula": "Cs3Cd2Br7", "space_group": "I4/mmm", "property": "orbital make-up of the electronic states", "method": {"name": "r²SCAN+rVV10, with Löwdin's projections of the states", "program": "our DFT code", "known_error": "In our tests on 61 crystals, our DFT code and VASP agreed within 0.05 eV on a centre and 1 point on a share nine times in ten, but another choice of orbitals often changes a share by 10 to 60% of itself, and typically moves a centre by 0.1 eV, or by 0.3 for an early metal's d and 0.7 for a metal's p."}, "notes": ["Our DFT code projects the states on free atoms' orbitals, made orthogonal by Löwdin's method, and our own script averages over energy, so counts and shares are approximate.", "A shell's centre is the mean energy of the middle 80% of its filled states, over all its element's atoms, and its marks are the means around their 10% and 90% points. Its count includes its share of the bonds, so a formally empty shell has one too.", "In our tests against measurement (in arXiv:1505.05245 and arXiv:2007.11150), r²SCAN put the d states of Zn and Cd 1.6 to 3.2 eV too high.", "Energies are from the valence-band top, and states are counted down to −17 eV. A shell may have gaps between its marks, so its centre is a mean and needn't be a level. Weight in a distant band can pull a mark far out, and the centre too.", "The shares of the highest filled and the lowest empty state are means over any states that are degenerate with them. Those within 0.3 eV can differ, since a flatter band nearby can outweigh that state.", "The empty d shell of Cs isn't projected on, so the other atoms' shares take in part of that weight.", "These states are calculated without spin–orbit coupling, which would split Br 4p and Cs 5p.", "The remaining notes are on the crystal's structure and ground state.", "The gap of a halide in r²SCAN+rVV10 is typically 25 to 35% too narrow, by our tests."], "caution": "Some of these results are doubtful; see the notes after them.", "values": {"filled_shells": {"Cs 5p": {"electrons_per_atom": 6.0, "centre_eV": -6.53, "lower_mark_eV": -6.7, "upper_mark_eV": -6.3}, "Cd 4d": {"electrons_per_atom": 10.0, "centre_eV": -7.17, "lower_mark_eV": -7.4, "upper_mark_eV": -7.0}, "Br 4p": {"electrons_per_atom": 5.7, "centre_eV": -1.07, "lower_mark_eV": -2.9, "upper_mark_eV": -0.2}}, "shares_within_0.3_eV_of_the_valence_band_top_percent": {"Br 4p": 97, "Cd 4d": 2, "the rest": 1}, "shares_within_0.3_eV_of_the_conduction_band_bottom_percent": {"Br 4p": 17, "the rest": 83}, "shares_of_the_highest_filled_state_percent": {"Br 4p": 97, "Cd 4d": 2, "the rest": 1}, "shares_of_the_lowest_empty_state_percent": {"Br 4p": 14, "the rest": 86}}, "structure": {"cell": {"a": 5.503, "c": 28.408}, "sites": [["Cs", "2a", 0, 0, 0], ["Cs", "4e", 0, 0, 0.1801], ["Cd", "4e", 0, 0, 0.4014], ["Br", "2b", 0, 0, 0.5], ["Br", "4e", 0, 0, 0.306], ["Br", "8g", 0, 0.5, 0.0934]], "relaxed_in": "r²SCAN+rVV10", "starting_structure": "a calculated one from the Alexandria database"}, "ground_state": {"method": "r²SCAN+rVV10", "program": "our DFT code", "energy_above_hull_meV_per_atom": 7, "magnetic_order": "none"}, "notes_on_the_results": {"notes": ["The highest energy at which Cs 5p holds most of the states is −6.28 eV, and the next band begins 1.60 eV above that.", "The rest of the states lies in shells that aren't named, such as most elements' outer s, or in no orbital, as between the atoms. At the conduction-band bottom it is so large that the named shells are a poor description. Most metals' empty p shells aren't projected on, so their neighbours' counts and shares take in part of that weight."]}, "run_times": {"this_property": ["Our DFT code, r²SCAN+rVV10 single point with density of states (12 atoms, 5×5×5 k-mesh, 10×10×10 k-mesh for the density of states): 16 s on 16 vCPUs (AMD EPYC)."]}}